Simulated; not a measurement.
{"formula": "Ru2Br3Cl3", "space_group": "Pm", "property": "magnetic ground state among collinear orders", "method": {"name": "r²SCAN+rVV10", "program": "dft", "known_error": "On oxides and halides that come out as metals without a U in our tests, it told rightly whether a magnet has a net moment or is an antiferromagnet in 25 of 44, and gave moments to 32 of 38 that have no magnetic order. Its competing phases and elements may have used any of our builds. Put on one zero, their energies agreed within 0.13 meV per atom in nine of ten, but about one magnetic run in fifty ended in another state."}, "notes": ["The moments are spins alone, and a site's is that within a sphere whose radius is about 0.4 of its atom's shortest bond.", "Without a U, r²SCAN+rVV10 can turn an insulating oxide or halide with moments into a metal.", "r²SCAN+rVV10 can give a metal moments that are too large, or that the real one lacks, and can choose the wrong order."], "caution": "Some of these results are doubtful; see the notes after them.", "values": {"magnetic_order": "ferromagnetic", "kind_of_order_is_decided_in_this_method": true, "net_moment_μB_per_formula_unit": 0.68, "magnetisation_T": 0.041, "site_moments_μB": {"Ru": 0.2}, "spin_polarisation_at_fermi_level_percent": -56, "list_of_orders": [{"order": "parallel spins", "energy_meV_per_magnetic_atom": 0}, {"order": "spins opposed in none of the Ru–Ru pairs at 6.19 Å and all at 6.28 Å", "energy_meV_per_magnetic_atom": 5.1}, {"order": "spins opposed in all of the Ru–Ru pairs at 6.19 Å and none at 6.28 Å", "energy_meV_per_magnetic_atom": 5.4}, {"order": "spins opposed in all of the Ru–Ru pairs at 6.19 Å and all at 6.28 Å", "energy_meV_per_magnetic_atom": 5.9}]}, "structure": {"cell": {"a": 6.19, "b": 5.703, "c": 6.283, "beta": 119}, "sites": [["Ru", "2c", 0, 0.2511, 0], ["Br", "1a", 0.0113, 0, 0.6832], ["Br", "1a", 0.3253, 0, 0.3193], ["Br", "1b", 0.6722, 0.5, 0.6806], ["Cl", "1a", 0.7003, 0, 0.0056], ["Cl", "1b", 0.3023, 0.5, 0.9976], ["Cl", "1b", 0.9896, 0.5, 0.297]], "relaxed_in": "r²SCAN+rVV10", "starting_structure": "a calculated one from the Open Quantum Materials Database"}, "ground_state": {"method": "r²SCAN+rVV10", "program": "dft", "energy_above_hull_meV_per_atom": 7}, "notes_on_the_results": {"notes": ["By their coarse meshes of k-points, the list's energies can be several meV off.", "The polarisation is averaged over about 0.1 eV, and is negative since it favours the minority spin.", "This is the lowest state found from 22 collinear starts. The list's distances and energies, per Ru, are from rougher runs with fewer k-points, on the structure relaxed from parallel spins. The list leaves out the state without moments, which lies at +7.4."]}}